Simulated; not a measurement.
{"formula": "Ca2Cu3Zn4Al", "space_group": "P-4m2", "property": "optical response and colour of a metal", "method": {"name": "r²SCAN", "program": "dft", "known_error": "In our tests on 21 metals, its reflectance near 633 nm missed the measured one by 4 percentage points in the median, but by 19 to 28 in copper, TiN and AuAl₂, and in an earlier test by 38 in VN."}, "notes": ["The spectrum is that of independent particles, without local fields or spin–orbit coupling. The free electrons' damping isn't calculated, but taken as 0.1 eV. The transitions between bands are smeared by 0.1 eV, and their lifetimes, which would smooth peaks and dips, are left out.", "A reflectance is a flat surface's at normal incidence, and the colour is that of its mirror reflection in daylight. They and ε are means over polarisations. The film is free-standing and has that mean ε, and the sunlight is AM1.5G. The sphere is far smaller than the wavelength, and a value for a range is a mean over photon energy.", "r²SCAN puts the filled d bands of Cu too high, so any transitions from them begin too low, in a true metal by some tenths of an eV.", "The lowest plasmon is taken as the first energy at which ε₁ rises through zero with an ε₂ under 2, or under 5 if that zero is sharp. The strongest peak of energy loss can lie far higher. Over 8 eV ε₁ often grazes zero, so the plasmon can be many eV wide, and another zero could have counted. Its energy hasn't been tested against measurement."], "values": {"unscreened_plasma_energy_of_free_electrons_eV": 5.95, "least_unscreened_plasma_energy_over_polarisations_eV": 4.62, "polarisation_of_plasmon_and_onset": "across c", "lowest_plasmon_eV": 11.97, "interband_onset_eV": null, "reflectance_percent": {"450 nm": 70, "550 nm": 81, "633 nm": 81, "650 nm": 80}, "permittivity_at_633_nm": {"ε1": -20, "ε2": 12}, "interband_ε2": {"0.5 eV": 97, "0.75 eV": 52, "1 eV": 35, "1.25 eV": 30, "1.5 eV": 19, "2 eV": 10, "3 eV": 4.1, "5 eV": 4.7}, "plasmonic_quality_−ε1/ε2_at_633_nm": 1.7, "colour_CIELAB": {"L*": 92, "a*": -2, "b*": 8, "C*": 8}, "sunlight_absorbed_by_an_opaque_piece_percent": 21, "daylight_through_a_10_nm_film_percent": 35, "width_of_hyperbolic_range_eV": 0.0, "absorption_of_a_small_sphere_in_water_um2_per_um3": {"400 to 700 nm": 27, "700 to 1350 nm": 2.7}, "mean_interband_ε2_from_800_to_2500_nm": 41}, "structure": {"cell": {"a": 4.097, "c": 10.54}, "sites": [["Ca", "2g", 0, 0.5, 0.2534], ["Cu", "1a", 0, 0, 0], ["Cu", "2g", 0, 0.5, 0.63], ["Zn", "1c", 0.5, 0.5, 0.5], ["Zn", "1d", 0, 0, 0.5], ["Zn", "2g", 0, 0.5, 0.8602], ["Al", "1b", 0.5, 0.5, 0]], "relaxed_in": "r²SCAN", "starting_structure": "a calculated one from the Alexandria database"}, "ground_state": {"method": "r²SCAN", "program": "dft", "energy_above_hull_meV_per_atom": 86, "magnetic_order": "none"}, "notes_on_the_results": {"notes": ["The free electrons' plasma energy is 5.95 eV (6.5 across c and 4.6 along c). The plasmon is given for light polarised across c, where the crystal conducts best. With the transitions between bands, the lowest plasmon lies at 11.97 eV, where that polarisation's ε₁ rises through zero and ε₂, with the free electrons' part, is 0.70.", "Up to 8 eV, the mean ε₂ of the transitions between bands has a local peak of 6.4 at 3.6 eV. For light polarised across c, the ε₂ of the transitions between bands is already over 1 at 0.3 eV, the lowest energy that is looked at, so no onset is given. A clear window, in which it stays under 1 just above the plasmon, is looked for only where the plasmon lies under 5 eV.", "At 633 nm, depending on the polarisation, it reflects 79% across c and 84% along c, a contrast of 5 points.", "Between 0.5 and 5 eV, a small sphere of it in water absorbs with its most prominent peak at 3.04 eV, where its cross-section for each volume is 75 μm² per μm³ and ε is −3.9 + 4.1i. By 5 eV that cross-section has risen further, to 112. The sphere's plasmon needs ε₁ near −3.5 and a small ε₂."]}, "run_times": {"this_property": ["r²SCAN single point with independent-particle optics (10 atoms, 324 k-points, 162-point k-mesh for the optics, 132 bands, k·p interpolation between the k-points): 2.6 min on 4 vCPUs (Intel Xeon)."]}}